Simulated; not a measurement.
{"formula": "Al2AsP", "space_group": "P-4m2", "property": "vacancy", "of": {"defect": "Al vacancy", "charge": 0}, "method": {"name": "r²SCAN supercell, relaxed in a fixed cell", "program": "dft", "known_error": "In 25 pure metals the vacancy's energy was 0.3 eV from the measured one on average and up to 1.1 eV off, and five vacancies other than O's in compounds with a gap were 0.2 to 1.1 eV too low; no alloy or metallic compound was checked, and of magnetic compounds only two oxides, whose O vacancies were 0.3 and 0.9 eV too high."}, "notes": ["It is in a supercell of 64 atoms that repeats every 11.2 Å.", "In the compound the chemical potential of Al is at most its element's, and wherever it is lower, the vacancy costs less by as much.", "Only the neutral defect was calculated, though in a crystal with a gap a charged one may cost less.", "The remaining notes are on the crystal's structure and ground state.", "The gap in r²SCAN is typically 20 to 30% too narrow, by our tests."], "structure": {"cell": {"a": 3.943, "c": 5.578}, "sites": [["Al", "2g", 0, 0.5, 0.2581], ["As", "1a", 0, 0, 0], ["P", "1c", 0.5, 0.5, 0.5]], "relaxed_in": "r²SCAN", "starting_structure": "a calculated one, made by putting other elements into a structure from the Materials Project or the Crystallography Open Database and relaxing it with the learned potential PET-OMat"}, "values": {"formation_energy_with_its_atom_put_in_its_element_eV": 4.96, "the_same_with_no_atom_moved_eV": 5.04, "element_as": "fcc Al (space group Fm-3m)", "change_of_net_moment_muB": 3.0}, "ground_state": {"method": "r²SCAN", "program": "dft", "energy_above_hull_meV_per_atom": 7, "magnetic_order": "none"}, "notes_on_the_results": {"notes": ["Relaxing moves the nearest atoms: 2 P by 0.09 Å outwards; 2 As by 0.16 Å inwards.", "The crystal's gap in r²SCAN is 1.59 eV, and the vacancy leaves 3.0 empty states in it, about 0.7 eV above the valence band.", "A learned potential (PET-OMat) gave DFT its first guess, and found no other low minimum by pushing the atoms around this vacancy. Five further starting structures for DFT had a new bond between two of the vacancy's anions, or one anion moved into the empty site. Those gave no clearly lower form. Also relaxed: the same site from a starting structure with an anion in the empty site, 0.54 eV higher (its largest move is As's 2.10 Å, its shortest new contact is As–P at 2.40 Å and its highest filled level lies about 0.9 eV above the valence band); the same site from a starting structure with an anion in the empty site, 0.85 eV higher (its largest move is P's 2.42 Å, its shortest new contact is P–P at 2.26 Å and its highest filled level lies about 1.1 eV above the valence band)."]}, "run_times": {"this_property": ["The learned potential PET-OMat, relaxations of a supercell with a vacancy (63 atoms, 1 defect position): 34 s on 16 vCPUs (AMD EPYC).", "r²SCAN relaxation in a fixed cell, 8 runs (4 k-points): from 52 s (64 atoms, 4 steps) to 2.2 min (63 atoms, spin-polarised, 5 steps) on 4 vCPUs, summing to 10 min.", "r²SCAN relaxation in a fixed cell, 2 runs (63 atoms, 4 k-points): 5 s (spin-polarised, 5 steps) and 6 s (9 steps) on one H100 GPU.", "r²SCAN relaxation in a fixed cell, 3 runs (63 atoms, 4 k-points): from 22 s (spin-polarised, 4 steps) to 26 s (8 steps) on 16 vCPUs, summing to 71 s.", "r²SCAN single point, 22 runs: from 7 s (4 atoms, 432 k-points) to 2.3 min (63 atoms, 4 k-points, spin-polarised) on 4 vCPUs, summing to 25 min.", "r²SCAN single point (63 atoms, 3×3×3 k-mesh, spin-polarised): 52 s on 16 vCPUs (Intel Xeon).", "r²SCAN single point (4 atoms, 64 k-points): 3 s on 4 vCPUs (Intel Xeon 6975P-C).", "Together these used 3.1 vCPU-hours and 11 s of an H100.", "Its runs, timed or not, include those on the perfect crystal, but not any shared ones behind its element's energy."]}}